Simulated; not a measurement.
{"formula": "Ag2CuPSe4", "space_group": "I-4", "property": "point defect", "of": {"defect": "Ag vacancy", "site": ["Ag", "2c", 0, 0.5, 0.25]}, "method": {"name": "r²SCAN supercell at one k-point, searched from several starting structures in PBEsol, corrected for its size, and set against HSE06's band edges", "program": "VASP 6.6.1, with our DFT code for the band edges and the permittivity, and pydefect 0.10.1 for the correction", "known_error": "This sort of defect wasn't checked systematically, but donors' levels deeper than 0.1 eV were 0.4 eV from measured ones on average, and anion vacancies' 0.6 eV; formation energies were 0.5 eV off for Schottky and Frenkel pairs, nearly all in halides, and a like calculation of neutral oxygen vacancies was 0.8 eV off."}, "notes": ["The remaining notes are on the crystal's structure and ground state.", "r²SCAN puts Cu's and Ag's filled d levels too high, so such a compound's gap is typically 0.6 to 1.1 eV too narrow, and can close."], "values": {"host_band_gap_eV": 1.28, "stable_charges": [0, -1], "transition_levels": [{"charges": "0/-1", "above_valence_band_eV": 0.06, "below_conduction_band_eV": 1.22, "kind": "shallow acceptor"}], "formation_energy_with_fermi_level_at_valence_band_top_eV": {"0": 0.46, "-1": 0.52}, "formation_energy_with_fermi_level_in_mid_gap_eV": -0.12, "growth_for_these_energies": {"favours_the_defect": "most", "chemical_potentials_from_elements_at_0_K_eV": {"Ag": -0.31}, "in_equilibrium_with": ["the phases into which the crystal would decompose, in its place", "elemental Se", "solid CuSe from our own calculations", "solid Ag₂PSe₃ from the Materials Project", "solid Cu₃PSe₄ from the Materials Project"]}, "opposite_growth": {"chemical_potentials_from_elements_at_0_K_eV": {"Ag": -0.19}, "in_equilibrium_with": ["the phases into which the crystal would decompose, in its place", "solid CuSe from our own calculations", "solid Ag₂PSe₃ from the Materials Project", "solid Cu₃PSe₄ from the Materials Project", "solid Ag₇PSe₆ from the Materials Project"], "adds_to_formation_energy_eV": 0.12}}, "structure": {"cell": {"a": 5.94, "c": 10.575}, "sites": [["Ag", "2a", 0, 0, 0], ["Ag", "2c", 0, 0.5, 0.25], ["Cu", "2b", 0, 0, 0.5], ["P", "2d", 0, 0.5, 0.75], ["Se", "8g", 0.202, 0.2648, 0.6273]], "relaxed_in": "r²SCAN", "starting_structure": "a calculated one from the Alexandria database"}, "ground_state": {"method": "r²SCAN", "program": "our DFT code", "energy_above_hull_meV_per_atom": 13, "magnetic_order": "none"}, "notes_on_the_results": {"notes": ["Charges from +1 to −1 were calculated, in a supercell of 48 atoms whose images lie 10.8 Å apart. There, at one mean-value k-point, away from Γ, VASP relaxed seven defect structures with PBEsol, and then, with r²SCAN, the best at each charge that the defect held. A relaxation stops, often at its first step in the second functional, once it is predicted to gain under 4 meV more in the first or 8 meV in the second, and that gain is counted. One that runs out of steps may have up to 50 meV left. The size correction (after Kumagai and Oba) uses a static permittivity taken as 12.0 to 12.9 by axis. In our DFT code's perturbation theory with r²SCAN a polar vibration is too near zero in frequency to fix the permittivity, and that vibration is taken as real and very soft. Of two sites it is on the one that is lowest at a charge of −1, by 0.10 eV in PBEsol. Its other charges were started only there, and on another site its levels may differ.", "Aligned by the mean electrostatic potential, HSE06's valence-band top lies 0.43 eV below r²SCAN's, and its conduction-band bottom 0.22 eV above r²SCAN's, whose gap is 0.62 eV with the supercell's settings. Unless it is said below, a deep level stays put while those edges move, so its depth changes by that edge's shift.", "The level (0/−1) is shallow: no deeper state of its hole was found by a search that began in PBEsol, and a hydrogen-like model with a calculated band mass of 0.7 free-electron masses binds it by roughly 0.06 eV.", "At a charge of −1, its 4 nearest Se (at first 2.70 Å away) move about 0.1 Å inwards.", "These energies put the crystal 13 meV per atom above its competing phases of other formulas, which is within the functional's error, so it is taken as level with them, which narrows the chemical potentials' range or fixes them.", "With the Fermi level less than 0.76 eV below the conduction-band bottom its energy is below zero, so it would form until it had pushed the Fermi level back."]}, "run_times": {"this_property": ["Our DFT code, r²SCAN single point (8 atoms, 4×4×4 k-mesh): 10 s on 4 vCPUs (AMD EPYC).", "Our DFT code, HSE06 single point with band energies (8 atoms, 75 k-points, bands at 2 k-points): 63 s on 16 vCPUs (AMD EPYC).", "Our DFT code, r²SCAN single point with band energies (8 atoms, 5×5×5 k-mesh, bands at 4 k-points): 13 s on 4 vCPUs (AMD EPYC).", "Our DFT code, r²SCAN DFPT Γ-point phonons, permittivity and Born charges with their ground state (8 atoms, 200 k-points, further k-points of its own for the field's response): 97 s on 16 vCPUs (AMD EPYC).", "Our DFT code, r²SCAN DFPT Γ-point phonons with their ground state (8 atoms, 800 k-points): 2.3 min on 16 vCPUs (AMD EPYC).", "pydefect, finite-size charge corrections, 6 runs: 2 s each on 4 vCPUs (Intel Xeon), summing to 12 s.", "Its runs, timed or not, include those on the perfect crystal, and any on an element, but not those behind its hull of competing phases."]}}